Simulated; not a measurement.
{"property": "core-level binding energies and their shifts (XPS)", "surface": "bare MgO(100)", "species": "Si2Cl6 (hexachlorodisilane), adsorbed whole. 1 of its Si is bonded to 1 O of the surface; 3 of its Cl are each bonded to 1 Mg of the surface. Within the slab 1 Mg–O bond opened.", "structure_from": "r²SCAN+rVV10 in our DFT code relaxed it, after a search with a learned potential. It's the lowest structure found in which the adsorbate stays whole, and its reactions, which may lead lower, weren't searched for. In that functional it lies at -1.79 eV from the clean slab and the free adsorbate.", "series": ["Core levels after adsorption of Si2Cl6 on bare oxides, changing the oxide"], "slab": "The slab was cut from the bulk crystal, with 3 planes, of which the lowest is held. Its back is bare and relaxed. Here its cell has 48 Mg, 48 O, 2 Si and 6 Cl in all, on 1.41 nm², which makes 0.71 of the added species per nm².", "definition": "A binding energy is the energy that takes one electron out of that atom's core shell, with the other electrons relaxed and the nuclei held, as in the main line of an X-ray photoelectron spectrum (XPS). It counts from the clean face's vacuum level, with the substrate's own lines held where they are on the clean face, as spectra are aligned in practice. A measured spectrum counts from the sample's Fermi level, and so lies several eV lower, so it's the distances between the lines here, the substrate's included, that compare with one. A shift is this line less the other, so that a positive one is a higher binding energy. Its initial-state part is the change in the depth of the shell's Kohn–Sham level without a hole, and its final-state part is the rest, which is negative where the hole is better screened. Satellites, multiplets and vibrations are left out.", "method": "Plane-wave PAW DFT in VASP 6.6.1, in r²SCAN, HSE06 and PBEsol, all on that one structure, with a cutoff of 450 eV, real-space projectors, Gaussian smearing of 0.05 eV, the Γ point, and the Coulomb kernel cut off across the vacuum. The PAW files are Mg_GW, O, Si_GW and Cl_GW. Each energy is the difference of two self-consistent total energies, with and without the hole (ΔSCF). The hole is spherical and has no spin, and the rest of the core is frozen. The runs have no spin. The electron leaves the slab. Our own classical correction turns the thin slab, with a hole in every cell, into a thick solid with one hole. It treats the hole as a charge in a layered dielectric (after Komsa and Pasquarello, Phys. Rev. Lett. 110, 095505, 2013), whose permittivity is the slab's own answer to a field in r²SCAN. With a hole the bands' fillings are held, with few or no empty bands, so VASP's warnings of too few bands and of their order are expected. The energy is minimised until a step gains under 3 meV, or for at most 16 steps (twice, if those still gain over 30), in PBEsol from the ground state's orbitals, and then in each other functional from the last one's. That aims at the state which grows out of the ground state, though where the hole pulls an empty level down, electrons can drift into it. Charges are Bader's, from critic2, and count the hole's own. They're only a rough guide to a shift, since a hole makes its atom's basin swell, and the border between two atoms of one element moves easily. So a species' gain of Bader electrons overstates what the hole draws from the slab, most of all where its atom is bonded to the surface. A bond here is a distance within about 0.4 Å of the sum of two covalent radii.", "scale": "The calculation gives only differences, so each functional is made to match one measured line of each element, which no shift depends on: Si 2p3/2 at 107.1 eV in SiH4 gas (our estimate from the 107.3 eV that Ozaki et al., 2016 give for Si 2p, which we take for the doublet's centre); Cl 2p3/2 at 207.39 eV in HCl gas (as given by Beach, 1985); Mg 2p3/2 at 49.5 eV from the Fermi level in magnesium (as given by the X-Ray Data Booklet), with HSE06 made to match r²SCAN on MgCp2 gas instead; O 1s at 539.9 eV in H2O gas (as given by Ozaki et al., 2016). ", "known_errors": "Our lab check was on OH, water and small molecules on oxides, half of them on TiO₂. r²SCAN missed 14 measured shifts between two lines of one element in one sample by 0.30 eV on average, or 11% of their mean size (HSE06 by 0.31 eV and PBEsol by 0.29 eV), and by 1.1 at most, and had the right sign in 14 of the 14 of 0.2 eV or more. It missed 4 distances between lines of unlike elements by 0.34 eV on average, or 0.16% (HSE06 by 0.26 eV and PBEsol by 0.53 eV), and by 0.5 at most. That met our own marks. It had no case like this one, with such a species on this sort of substrate, so these values' errors may be larger. The scale of Mg is set in a metallic crystal, and carries over to other materials less well. On such scales r²SCAN's binding energies of gases were off from measurements by -0.1 to +0.1 eV for Sn, -1.2 to -0.3 eV for Ti, -1.1 to -0.3 eV for Cr, +0.3 to +0.4 eV for Fe and +0.2 to +0.9 eV for Co (at most 0.3%), and no other element was tested. A distance between such a line and another element's has that error too, and shifts between like compounds should be surer. On the molecules by which we chose the PAW files, r²SCAN's shifts differed on average from those of all-electron PySCF, whose whole core relaxes, by 0.18 eV for Si (7%; 6 molecules; 0.11 eV in the final-state part alone), 0.09 eV for Cl (3%; 7 molecules; 0.03 eV in the final-state part alone), 0.29 eV for Mg (12%; 4 molecules; 0.07 eV in the final-state part alone) and 0.03 eV for O (2%; 8 molecules; 0.05 eV in the final-state part alone). In tests on a few insulators and semiconductors, a line moved by 0.03 eV on average and 0.16 at most with the holes twice as far apart, at the same coverage (21 holes, in PBEsol); by 0.03 eV on average and 0.10 at most with a thicker slab (9 holes, in PBEsol); by 0.01 eV on average and 0.08 at most with a finer k-mesh (15 holes, in PBEsol); by 0.03 eV on average and 0.13 at most with a cutoff of 600 eV and exact projectors (9 holes, in r²SCAN). Between our thin slabs of one compound, the distance of the substrate's own lines from each other varies by up to about 0.4 eV (0.7 in SrTiO₃). No shift of a surface species from a free molecule was checked against measurements, and such a one also has the error of the face's vacuum level. The lines are for this coverage, and include the field of the species in the other cells. In three PBEsol tests outside metals, a quarter of the coverage moved a line by 0.14 to 0.37 eV, or 14 to 27% of the species' change to the vacuum level. A line also depends on its structure: bonds 0.02 Å shorter moved one molecule's Hf 4f by 0.22 eV.", "substrate": {"about": "Its own lines are of a hole on one atom near the clean slab's middle, which is only 2 Å under its outermost atoms, moved by their initial-state shifts to the mean of that element's atoms there.", "binding_energy_eV": {"Mg 2p3/2": {"r²SCAN": 53.14, "HSE06": 53.14, "PBEsol": 53.01}, "O 1s": {"r²SCAN": 533.87, "HSE06": 533.69, "PBEsol": 534.04}}, "electronic_permittivity_in_the_slab's_middle_in_r²SCAN": 3.1, "change_of_the_vacuum_level_from_the_clean_face's_in_r²SCAN_eV": 1.05}, "lines": [{"line": "Si 2p3/2", "atom": "Si1", "which_is": "Si in Si2Cl6, bonded to 3 Cl and Si, and to O of the surface", "atoms_like_it_with_itself": 1, "bond_lengths_ang": {"Cl": [2.13, 2.27, 2.27], "Si": [2.4], "surface O": [1.65]}, "height_over_the_clean_face's_outermost_heavy_atom_ang": 2.2, "binding_energy_eV": {"r²SCAN": 107.15, "HSE06": 107.24, "PBEsol": 106.99}, "shifts": [{"from": "free Si2Cl6's Si bonded to 3 Cl and Si", "eV": {"r²SCAN": -2.03, "HSE06": -2.06, "PBEsol": -2.06}, "initial-state_part_in_r²SCAN_eV": -1.03, "final-state_part_in_r²SCAN_eV": -1.0}], "in_r²SCAN": {"bader_charge_without_and_with_the_hole_e": [2.41, 1.53], "species'_gain_of_bader_electrons_with_the_hole": 0.29, "correction_for_the_hole's_images_already_included_eV": 2.25}}, {"line": "Cl 2p3/2", "atom": "Cl2", "which_is": "Cl in Si2Cl6, bonded to Si, and to Mg of the surface", "atoms_like_it_with_itself": 2, "bond_lengths_ang": {"Si": [2.27], "surface Mg": [2.55]}, "height_over_the_clean_face's_outermost_heavy_atom_ang": 2.6, "binding_energy_eV": {"r²SCAN": 203.34, "HSE06": 203.26, "PBEsol": 203.36}, "shifts": [{"from": "free Si2Cl6's Cl bonded to Si", "eV": {"r²SCAN": -3.12, "HSE06": -3.2, "PBEsol": -3.06}, "initial-state_part_in_r²SCAN_eV": -1.95, "final-state_part_in_r²SCAN_eV": -1.17}], "in_r²SCAN": {"bader_charge_without_and_with_the_hole_e": [-0.77, -0.04], "species'_gain_of_bader_electrons_with_the_hole": 0.12, "correction_for_the_hole's_images_already_included_eV": 2.26}}, {"line": "Cl 2p3/2", "atom": "Cl3", "which_is": "Cl in Si2Cl6, bonded to Si, and to Mg of the surface", "atoms_like_it_with_itself": 1, "bond_lengths_ang": {"Si": [2.13], "surface Mg": [2.74]}, "height_over_the_clean_face's_outermost_heavy_atom_ang": 2.8, "binding_energy_eV": {"r²SCAN": 204.05, "HSE06": 204.0, "PBEsol": 204.04}, "shifts": [{"from": "free Si2Cl6's Cl bonded to Si", "eV": {"r²SCAN": -2.4, "HSE06": -2.46, "PBEsol": -2.38}, "initial-state_part_in_r²SCAN_eV": -1.44, "final-state_part_in_r²SCAN_eV": -0.96}], "in_r²SCAN": {"bader_charge_without_and_with_the_hole_e": [-0.76, -0.02], "species'_gain_of_bader_electrons_with_the_hole": 0.13, "correction_for_the_hole's_images_already_included_eV": 2.26}}, {"line": "Si 2p3/2", "atom": "Si4", "which_is": "Si in Si2Cl6, bonded to 3 Cl and Si", "atoms_like_it_with_itself": 1, "bond_lengths_ang": {"Cl": [2.04, 2.07, 2.07], "Si": [2.4]}, "height_over_the_clean_face's_outermost_heavy_atom_ang": 3.4, "binding_energy_eV": {"r²SCAN": 107.15, "HSE06": 107.23, "PBEsol": 107.02}, "shifts": [{"from": "free Si2Cl6's Si bonded to 3 Cl and Si", "eV": {"r²SCAN": -2.03, "HSE06": -2.06, "PBEsol": -2.03}, "initial-state_part_in_r²SCAN_eV": -1.09, "final-state_part_in_r²SCAN_eV": -0.94}], "in_r²SCAN": {"bader_charge_without_and_with_the_hole_e": [1.97, 1.33], "species'_gain_of_bader_electrons_with_the_hole": 0.13, "correction_for_the_hole's_images_already_included_eV": 2.35}}, {"line": "Cl 2p3/2", "atom": "Cl5", "which_is": "Cl in Si2Cl6, bonded to Si", "atoms_like_it_with_itself": 3, "bond_lengths_ang": {"Si": [2.07]}, "height_over_the_clean_face's_outermost_heavy_atom_ang": 3.1, "binding_energy_eV": {"r²SCAN": 204.36, "HSE06": 204.31, "PBEsol": 204.31}, "shifts": [{"from": "free Si2Cl6's Cl bonded to Si", "eV": {"r²SCAN": -2.1, "HSE06": -2.15, "PBEsol": -2.11}, "initial-state_part_in_r²SCAN_eV": -1.13, "final-state_part_in_r²SCAN_eV": -0.97}], "in_r²SCAN": {"bader_charge_without_and_with_the_hole_e": [-0.76, -0.02], "species'_gain_of_bader_electrons_with_the_hole": 0.1, "range_of_the_like_atoms'_initial-state_shifts_from_this_one_eV": [-0.06, 0.0], "correction_for_the_hole's_images_already_included_eV": 2.33}}, {"line": "Mg 2p3/2", "atom": "Mg6", "which_is": "surface Mg bonded to 5 O, and to Cl of the species", "atoms_like_it_with_itself": 3, "bond_lengths_ang": {"O": [2.01, 2.1, 2.1, 2.15, 2.3], "species Cl": [2.55]}, "height_over_the_clean_face's_outermost_heavy_atom_ang": 0.1, "binding_energy_eV": {"r²SCAN": 53.91, "HSE06": 53.95, "PBEsol": 53.74}, "shifts": [{"from": "the substrate's own line", "eV": {"r²SCAN": 0.77, "HSE06": 0.8, "PBEsol": 0.73}, "initial-state_part_in_r²SCAN_eV": 0.65, "final-state_part_in_r²SCAN_eV": 0.12}], "in_r²SCAN": {"bader_charge_without_and_with_the_hole_e": [1.68, 2.27], "range_of_the_like_atoms'_initial-state_shifts_from_this_one_eV": [0.0, 0.19], "correction_for_the_hole's_images_already_included_eV": 2.03}}, {"line": "O 1s", "atom": "O7", "which_is": "surface O bonded to 4 Mg, and to Si of the species", "atoms_like_it_with_itself": 1, "bond_lengths_ang": {"Mg": [2.23, 2.3, 2.3, 2.38], "species Si": [1.65]}, "height_over_the_clean_face's_outermost_heavy_atom_ang": 0.6, "binding_energy_eV": {"r²SCAN": 535.97, "HSE06": 535.84, "PBEsol": 535.99}, "shifts": [{"from": "the substrate's own line", "eV": {"r²SCAN": 2.1, "HSE06": 2.15, "PBEsol": 1.96}, "initial-state_part_in_r²SCAN_eV": 2.26, "final-state_part_in_r²SCAN_eV": -0.16}], "in_r²SCAN": {"bader_charge_without_and_with_the_hole_e": [-1.67, -0.98], "correction_for_the_hole's_images_already_included_eV": 2.14}}, {"line": "Mg 2p3/2", "atom": "Mg8", "which_is": "surface Mg bonded to 5 O", "atoms_like_it_with_itself": 1, "bond_lengths_ang": {"O": [2.01, 2.06, 2.06, 2.06, 2.07]}, "height_over_the_clean_face's_outermost_heavy_atom_ang": -2.2, "binding_energy_eV": {"r²SCAN": 53.61, "HSE06": 53.63, "PBEsol": 53.45}, "shifts": [{"from": "the substrate's own line", "eV": {"r²SCAN": 0.47, "HSE06": 0.48, "PBEsol": 0.44}, "initial-state_part_in_r²SCAN_eV": 0.5, "final-state_part_in_r²SCAN_eV": -0.03}], "in_r²SCAN": {"bader_charge_without_and_with_the_hole_e": [1.66, 2.26], "correction_for_the_hole's_images_already_included_eV": 1.9}}], "agreement_of_the_functionals": {"shifts_whose_sign_they_agree_on": 8, "shifts_whose_sign_they_disagree_on": 0, "their_mean_span": "0.08 eV, or 4% of the shifts' mean size"}, "clean_face's_top_atoms'_binding_energies_in_r²SCAN_eV": ["O bonded to 5 Mg, 0.0 Å deep: 533.71", "Mg bonded to 5 O, 0.0 Å deep: 53.87"], "structure": {"about": "In Å, with z along the outward normal. The atoms with lines are numbered, and the rest of the species and the slab's nearest atoms follow.", "cell_ang": [[11.866, 0.0, 0.0], [0.0, 11.866, 0.0], [0.0, 0.0, 20.0]], "atoms": ["Si1 0.00 0.00 0.00", "Cl2 -1.58 -1.59 0.37", "Cl3 -1.46 1.46 0.55", "Si4 1.48 -1.49 1.17", "Cl5 1.22 -3.52 0.86", "Mg6 -1.62 -1.54 -2.18", "O7 0.01 -0.01 -1.65", "Mg8 -0.05 0.05 -4.48", "Cl 1.59 1.57 0.37", "Cl 3.51 -1.23 0.86", "Cl 1.10 -1.11 3.14", "O -0.05 0.05 -6.49", "O -3.05 -2.95 -2.29", "O -1.50 -1.41 -4.33", "O -1.50 1.50 -4.32", "O 1.41 1.50 -4.33", "O 1.41 -1.41 -4.35", "O -0.04 -2.90 -2.29", "O -3.00 0.05 -2.27", "Mg 1.52 -1.52 -2.30", "Mg 1.54 1.63 -2.18", "Mg -1.63 1.63 -2.18", "Mg -1.53 1.53 -6.45", "Mg -1.53 -1.43 -6.45", "Mg 1.44 -1.43 -6.45", "Mg 1.44 1.53 -6.45", "Mg -1.53 -4.42 -2.28", "Mg -4.51 -1.44 -2.28", "Mg -3.02 -2.93 -4.37", "Mg -0.04 3.01 -4.34", "Mg -3.01 0.05 -4.34", "O 2.91 0.04 -2.29", "Mg -0.05 -2.92 -4.36", "Mg 2.92 0.05 -4.36", "O -0.05 3.00 -2.27"]}, "run_times": ["the ground state of a slab in VASP, in PBEsol and then r²SCAN and then HSE06, with its answer to a field (104 atoms): 950 s on 16 vCPUs (AMD EPYC).", "a core hole of a slab in VASP, in PBEsol and then r²SCAN and then HSE06, 8 runs (104 atoms): 273 to 2,130 s each on 16 vCPUs (AMD EPYC, Intel Xeon)."]}